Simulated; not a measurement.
{"formula": "Fe5CoSi2", "space_group": "P-4m2", "property": "relaxed structure and formation energy", "method": {"name": "r²SCAN", "program": "dft", "known_error": "On magnetic metals in our tests, it missed measured formation enthalpies by 0.08 eV per atom and volumes by 2% on average. Its competing phases and elements may have used one too. Put on one zero, their energies agreed within 0.13 meV per atom in nine of ten, but about one magnetic run in fifty ended in another state."}, "notes": ["A learned potential took the relaxation's first steps, and DFT finished it. No distortion of lower symmetry was looked for, except any that an order of spins or orbitals brings, so the crystal may be unstable against one.", "The hull is built from a list of measured and predicted phases of these elements, in the same method. Most of those were relaxed by a learned potential and then loosely by DFT, which in a few left the potential's cell as it was.", "In our tests the cohesive energies of 22 transition metals missed by 0.4 eV per atom on average, and a compound carries its elements' errors in proportion.", "The states at the Fermi level are averaged over about 0.1 eV.", "A label such as Fe1 counts that element's sites, in the structure's order.", "The formation energy is relative to ferromagnetic bcc Fe, ferromagnetic fcc Co (lower in r²SCAN than its usual form) and diamond Si.", "Our list of phases has no other structure of this formula, so none was compared.", "r²SCAN puts the magnetic metals Cr, Fe and Co too low in energy beside many of their compounds, so one that has been made can seem unstable, most of all where that element is among its competing phases. In our tests, the formation energies of CoSb, Co₂P, Zr₂Co, HfCo₂, FeGe, FeSi and Cr₃Si lay about 0.1 to 0.2 eV per atom above measured ones, but those of Pt's alloys with Cr or Fe (CrPt₃, FePt, FePt₃ and Fe₃Pt) lay about as far below.", "r²SCAN can give a metal moments that are too large, or that the real one lacks, and can choose the wrong order."], "structure": {"cell": {"a": 3.98, "c": 5.56}, "sites": [["Fe", "1a", 0, 0, 0], ["Fe", "1b", 0.5, 0.5, 0], ["Fe", "1c", 0.5, 0.5, 0.5], ["Fe", "2g", 0, 0.5, 0.2495], ["Co", "1d", 0, 0, 0.5], ["Si", "2g", 0, 0.5, 0.7427]], "relaxed_in": "r²SCAN", "before_relaxation": {"source": "a guess, made by putting other elements into another crystal's structure, and relaxing or resizing it with learned potentials", "space_group": "P-4m2", "cell": {"a": 3.956, "c": 5.599}, "sites": [["Fe", "1a", 0, 0, 0], ["Fe", "1b", 0.5, 0.5, 0], ["Fe", "1c", 0.5, 0.5, 0.5], ["Fe", "2g", 0, 0.5, 0.249], ["Co", "1d", 0, 0, 0.5], ["Si", "2g", 0, 0.5, 0.7446]]}}, "values": {"formation_energy_eV_per_atom": -0.261, "energy_above_hull_meV_per_atom": 11, "cohesive_energy_eV_per_atom": 4.93, "band_gap_eV": 0.0, "states_at_fermi_level_per_eV_per_atom": 0.57, "unenhanced_sommerfeld_coefficient_mJ_per_K2_per_mol_of_atoms": 1.35, "density_g_per_cm3": 7.44, "volume_Å3_per_atom": 11.01, "magnetic_order": "ferromagnetic", "kind_of_order_is_decided_in_this_method": true, "net_moment_μB_per_formula_unit": 12.25, "dimensions_of_bonding": 3, "is_polar": false, "nearest_neighbours_Å": {"Co–Si": 2.4, "Fe–Si": 2.4, "Fe–Fe": 2.43}, "neighbours": {"Fe1": "8 Fe (4 at 2.43 and 4 at 2.81 Å), 4 Si at 2.45 Å and 2 Co at 2.78 Å", "Fe2": "10 Fe (4 at 2.43, 2 at 2.78 and 4 at 2.81 Å) and 4 Si at 2.45 Å", "Fe3": "4 Si at 2.40 Å, 6 Fe (4 at 2.43 and 2 at 2.78 Å) and 4 Co at 2.81 Å", "Fe4": "6 Fe at 2.43 Å, 2 Co at 2.43 Å and 6 Si (1 at 2.74, 4 at 2.81 and 1 at 2.82 Å)", "Co": "4 Si at 2.40 Å and 10 Fe (4 at 2.43, 2 at 2.78 and 4 at 2.81 Å)", "Si": "12 Fe at 2.40 to 2.82 Å and 2 Co at 2.40 Å"}, "shortest_distances_of_other_pairs_Å": {"Si–Si": 3.9, "Co–Co": 3.98}, "lowest_mixture_of_other_formulas": [{"formula": "Fe3Si", "space_group": "Pm-3n", "share_of_atoms": 0.667, "formation_energy_eV_per_atom": -0.217, "structure_is_from": "our own calculations"}, {"formula": "Fe3Co3Si2", "space_group": "R3m", "share_of_atoms": 0.333, "formation_energy_eV_per_atom": -0.383, "structure_is_from": "the Materials Project"}], "energy_above_that_mixture_meV_per_atom": 11}, "notes_on_the_results": {"notes": ["The Fe₃Si in the mixture lies 15 meV per atom below a measured form, which is in space group Fm-3m (COD 9015475).", "The relaxed crystal is itself among the listed phases, one built by analogy with a form of Fe₅IrSi₂."]}, "run_times": {"relaxation_and_ground_state": ["The learned potential PET-OMat, first guess at the structure, which DFT may not use (8 atoms): 9 s on 4 vCPUs (AMD EPYC).", "r²SCAN single point, 10 runs (8 atoms): from 10 s (490 k-points, light settings) to 39 s (972 k-points, spin-polarised) on 4 vCPUs (AMD EPYC), summing to 3.4 min.", "r²SCAN single point, 5 runs (spin-polarised): from 13 s (16 atoms, 250 k-points, light settings) to 36 s (16 atoms, 245 k-points, light settings) on 16 vCPUs (AMD EPYC), summing to 96 s.", "r²SCAN relaxation, 4 runs (spin-polarised): from 13 s (8 atoms, 490 k-points, 6 steps) to 39 s (16 atoms, 250 k-points, 7 steps) on 16 vCPUs (AMD EPYC), summing to 88 s.", "r²SCAN single point, 16 runs (8 atoms, 490 k-points, spin-polarised, light settings): 69 s to 5.0 min each on 4 vCPUs (AMD EPYC), summing to 47 min.", "r²SCAN single point (16 atoms, 250 k-points, spin-polarised, light settings): 2.5 min on 16 vCPUs (AMD EPYC).", "r²SCAN single point with band energies (8 atoms, 972 k-points, bands at 224 k-points, spin-polarised): 17 s on 16 vCPUs (AMD EPYC).", "Together these used 4.9 vCPU-hours."]}}